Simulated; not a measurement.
{"formula": "C4H6B12Cs2I12N2", "space_group": "C2/m", "property": "effective masses", "method": {"name": "r²SCAN+rVV10 without spin–orbit coupling or phonons, as the bare bands' conductivity masses, averaged over each edge's carriers at 300 K", "program": "The DFT code and BoltzTraP2 26.3.1", "known_error": "We have no test on bands as narrow as its holes', whose masses depend strongly on the functional, and whose real carriers often hop as small polarons, while in our tests the electrons' masses of 12 semiconductors were 8% off HSE06's."}, "notes": ["A carrier's mass is the harmonic mean over directions.", "The distance to the next band is the least at one k-point, among the states within 0.1 eV of the edge.", "Spin–orbit coupling on its heavy atoms can change the masses markedly.", "Coordinates of k are in the reciprocal axes of the conventional cell.", "The remaining notes are on the crystal's structure and ground state.", "The gap in r²SCAN+rVV10 is typically 20 to 30% too narrow, by our tests.", "With spin–orbit coupling a gap in r²SCAN+rVV10 is usually too narrow, so it needn't be nearer the real one than the gap without."], "caution": "The crystal's structure or ground state is in some doubt; see the notes after the results.", "values": {"electron_mass_mₑ": 0.61, "electron_masses_by_direction_mₑ": {"at 14° from the normal to the ab plane": 0.48, "along b": 0.56, "at 14° from a": 0.96}, "electron_density_of_states_mass_mₑ": 0.6, "effective_density_of_conduction_states_at_300_K_per_cm3": 1.2e+19, "conduction_bottom_at": "Γ", "distance_to_the_next_conduction_band_eV": 1.95, "hole_mass_mₑ": 3.3, "hole_masses_by_direction_mₑ": {"at 8° from a": 1.8, "along b": 3.8, "at 8° from the normal to the ab plane": 12}, "hole_density_of_states_mass_mₑ": 3.3, "effective_density_of_valence_states_at_300_K_per_cm3": 1.5e+20, "valence_top_at": "zone-boundary point k = (1, 0, −0.5)", "distance_to_the_next_valence_band_eV": 0.09}, "structure": {"cell": {"a": 15.898, "b": 12.398, "c": 10.593, "beta": 122.28}, "sites": [["Cs", "4g", 0, 0.2053, 0], ["B", "4i", 0.375, 0, 0.4259], ["B", "4i", 0.4618, 0, 0.6223], ["B", "8j", 0.0502, 0.3829, 0.4847], ["B", "8j", 0.07, 0.4283, 0.6583], ["C", "4i", 0.0915, 0, 0.8115], ["C", "4i", 0.1473, 0, 0.7401], ["N", "4i", 0.0468, 0, 0.8687], ["H", "4i", 0.0966, 0, 0.619], ["H", "8j", 0.1938, 0.072, 0.7727], ["I", "4i", 0.2149, 0, 0.329], ["I", "4i", 0.4127, 0, 0.7787], ["I", "8j", 0.1119, 0.234, 0.4612], ["I", "8j", 0.1617, 0.3387, 0.8637]], "relaxed_in": "r²SCAN+rVV10", "starting_structure": "a calculated one from the Open Quantum Materials Database"}, "ground_state": {"method": "r²SCAN+rVV10", "program": "dft", "energy_above_hull_meV_per_atom": 164, "magnetic_order": "none"}, "notes_on_the_results": {"notes": ["The remaining notes are on the crystal's structure and ground state.", "The ground state's band edges weren't searched for again with spin–orbit coupling, so its gap with that may be too wide."]}, "run_times": {"this_property": ["r²SCAN+rVV10 single point with band energies, 6 runs (38 atoms, 12 k-points): from 11 s (bands at 5 k-points) to 96 s (bands at 320 k-points) on 16 vCPUs (AMD EPYC), summing to 6.4 min.", "BoltzTraP2, band interpolation and Boltzmann transport (38 atoms, 6 bands, 410 irreducible k-points): 7 s on 4 vCPUs (Intel Xeon).", "Together these used 1.7 vCPU-hours."]}}